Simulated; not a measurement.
{"formula": "Mg5In2", "space_group": "Ibam", "property": "surface energy and work function", "of": {"face": "(1 1 0)", "termination": "Mg, with In at 0.23 Å beneath it as cut"}, "method": {"name": "r²SCAN on a slab", "program": "dft", "known_error": "In our r²SCAN tests, work functions were 0.2 eV too low on average and up to 0.7 (37 faces of 16 crystals), and five elements' mean surface energies within 21% of measurement; compounds' are untested."}, "notes": ["The surface stress is rough: in our test on one face of a metal, it went from 0.8 to 1.9 N/m with the mesh and the thickness.", "The cut breaks 16.2 Mg–In (2.94 to 3.08 Å) and 14.2 Mg–Mg (3.19 to 3.69 Å) bonds per nm², for the two new faces together.", "The slab is bare and stoichiometric. A learned potential (PET-OMat) chose its cut and starting positions, from which r²SCAN relaxed it. A reconstruction may have been missed, and no other thickness was tried."], "structure": {"cell": {"a": 7.311, "b": 14.091, "c": 6.216}, "sites": [["Mg", "4a", 0, 0, 0.25], ["Mg", "8g", 0, 0.2327, 0.25], ["Mg", "8j", 0.1642, 0.4115, 0], ["In", "8j", 0.2326, 0.622, 0]], "relaxed_in": "r²SCAN", "starting_structure": "a calculated one from the Materials Project", "slab": {"atoms": 28, "thickness_A": 13.0, "surface_cell": {"a": 6.22, "b": 8.52, "gamma": 68.6}}}, "values": {"surface_energy_J_per_m2": 0.62, "work_function_eV": 3.86, "tensile_surface_stress_averaged_over_directions_N_per_m": 1.1, "outer_atoms_move_out_from_slab_middle_A": {"Mg": -0.13}}, "ground_state": {"method": "r²SCAN", "program": "dft", "energy_above_hull_meV_per_atom": 0, "magnetic_order": "none"}, "run_times": {"this_property": ["The learned potential PET-OMat, first guess at the structure, which DFT may not use (14 atoms): 8 s on 4 vCPUs (Intel Xeon).", "The learned potential PET-OMat, screening and relaxations of candidate slabs, 3 runs (at most 112 atoms): from 63 s (1 face) to 7.0 min (13 faces) on 16 vCPUs, summing to 10 min.", "r²SCAN relaxation in a fixed cell, 4 runs (cell with vacuum): from 32 s (28 atoms, 36 k-points, 5 steps) to 71 s (70 atoms, 10 k-points, 4 steps) on 16 vCPUs (AMD EPYC), summing to 3.3 min.", "r²SCAN single point, 8 runs: from 27 s (14 atoms, 810 k-points) to 1.8 min (70 atoms, 24 k-points, cell with vacuum) on 16 vCPUs (AMD EPYC), summing to 7.2 min.", "Together these used 5.5 vCPU-hours.", "These runs were for 4 cuts of its faces together."]}}